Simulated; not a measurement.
{"formula": "CaCuO2", "space_group": "Cmmm", "property": "a calculation that gave no result", "of": {"calculation": "magnetocrystalline anisotropy", "settings": {"functional": "r2SCAN", "self-consistent": false}}, "method": {"name": "magnetocrystalline anisotropy, for the crystal as relaxed in r²SCAN+U (U = 3 eV on Cu)", "program": "dft"}, "notes": ["The remaining notes are on the crystal's structure and ground state.", "In our tests on ten oxides and oxychlorides of divalent Cu, the gap in r²SCAN with a U missed measured ones by 0.4 eV on average, and was from 1.0 too narrow to 0.4 too wide.", "r²SCAN+U can choose the wrong magnetic order, or give one to a crystal that really has none."], "caution": "The crystal's structure or ground state is in some doubt; see the notes after the results.", "structure": {"cell": {"a": 6.582, "b": 9.274, "c": 3.133}, "sites": [["Ca", "4e", 0.25, 0.25, 0], ["Cu", "2c", 0.5, 0, 0.5], ["Cu", "2d", 0, 0, 0.5], ["O", "4g", 0.1955, 0, 0], ["O", "4j", 0, 0.2983, 0.5]], "relaxed_in": "r²SCAN+U (U = 3 eV on Cu)", "starting_structure": "a calculated one from the Materials Project"}, "ground_state": {"method": "r²SCAN+U", "program": "dft", "energy_above_hull_meV_per_atom": 89, "magnetic_order": "antiferromagnetic"}, "notes_on_the_results": {"notes": ["The anisotropy is not settled, since r²SCAN loses the gap that the crystal has in its ground state; and since the spins' response to spin–orbit coupling could not be solved in second variation. The finest k-mesh has 216 points, with a smearing of 0.1 eV.", "The remaining notes are on the crystal's structure and ground state.", "Another structure of this formula, one from the Materials Project in space group P4/mmm, lies 76 meV per atom below the crystal."]}, "run_times": {"this_calculation": ["r²SCAN single point with force-theorem magnetic anisotropy, stopped by an error (16 atoms, 105 k-points, spin-polarised): 30 s on 16 vCPUs (AMD EPYC).", "r²SCAN single point (16 atoms, 105 k-points, spin-polarised): 35 s on 4 vCPUs (AMD EPYC).", "r²SCAN single point (16 atoms, 216 k-points, spin-polarised): 24 s on 16 vCPUs (AMD EPYC).", "pymatgen, Ewald sums of magnetic dipoles: 1 s on 4 vCPUs (AMD EPYC).", "Together these used 17 vCPU-minutes."]}}